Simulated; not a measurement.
{"formula": "Cs2Au2TiTe4", "space_group": "C222", "property": "orbital make-up of the electronic states", "method": {"name": "r²SCAN+rVV10, with Löwdin's projections of the states", "program": "our DFT code", "known_error": "In our tests on 61 crystals, our DFT code and VASP agreed within 0.05 eV on a centre and 1 point on a share nine times in ten, but another choice of orbitals often changes a share by 10 to 60% of itself, and typically moves a centre by 0.1 eV, or by 0.3 for an early metal's d and 0.7 for a metal's p."}, "notes": ["Our DFT code projects the states on free atoms' orbitals, made orthogonal by Löwdin's method, and our own script averages over energy, so counts and shares are approximate.", "A shell's centre is the mean energy of the middle 80% of its filled states, over all its element's atoms, and its marks are the means around their 10% and 90% points. Its count includes its share of the bonds, so a formally empty shell has one too.", "Energies are from the valence-band top, and states are counted down to −12 eV, or −17 for Cs 5p, Ti 3d, Te 5s and Te 5p. A shell may have gaps between its marks, so its centre is a mean and needn't be a level. Weight in a distant band can pull a mark far out, and the centre too.", "The shares of the highest filled and the lowest empty state are means over any states that are degenerate with them. Those within 0.3 eV can differ, since a flatter band nearby can outweigh that state.", "The rest of the states lies in shells that aren't named, such as most elements' outer s, or in no orbital, as between the atoms. Most metals' empty p shells aren't projected on, so their neighbours' counts and shares take in part of that weight.", "The empty d shell of Cs isn't projected on, so the other atoms' shares take in part of that weight.", "These states are calculated without spin–orbit coupling, which would split Au 5d, Cs 5p and Te 5p.", "The remaining notes are on the crystal's structure and ground state.", "Without spin–orbit coupling, a narrow gap in r²SCAN+rVV10 of a compound of Sb, Te, Hg or Tl can be too wide as well as too narrow."], "structure": {"cell": {"a": 6.373, "b": 15.081, "c": 6.364}, "sites": [["Cs", "4k", 0.25, 0.25, 0.2618], ["Au", "2a", 0, 0, 0], ["Au", "2c", 0.5, 0, 0.5], ["Ti", "2b", 0, 0.5, 0], ["Te", "8l", 0.238, 0.396, 0.7633]], "relaxed_in": "r²SCAN+rVV10", "starting_structure": "a calculated one from the Open Quantum Materials Database"}, "values": {"filled_shells": {"Cs 5p": {"electrons_per_atom": 6.0, "centre_eV": -8.99, "lower_mark_eV": -9.2, "upper_mark_eV": -8.8}, "Au 5d": {"electrons_per_atom": 9.8, "centre_eV": -4.02, "lower_mark_eV": -5.0, "upper_mark_eV": -1.7}, "Ti 3d": {"electrons_per_atom": 2.9, "centre_eV": -1.84, "lower_mark_eV": -5.3, "upper_mark_eV": -0.6}, "Te 5s": {"electrons_per_atom": 1.8, "centre_eV": -11.21, "lower_mark_eV": -11.7, "upper_mark_eV": -7.9}, "Te 5p": {"electrons_per_atom": 4.7, "centre_eV": -2.5, "lower_mark_eV": -4.9, "upper_mark_eV": -0.6}}, "shares_within_0.3_eV_of_the_valence_band_top_percent": {"Te 5p": 73, "Au 5d": 19, "Ti 3d": 4, "the rest": 5}, "shares_within_0.3_eV_of_the_conduction_band_bottom_percent": {"Ti 3d": 65, "Te 5p": 13, "Te 5s": 2, "Au 5d": 1, "the rest": 19}, "shares_of_the_highest_filled_state_percent": {"Te 5p": 74, "Au 5d": 21, "the rest": 4}, "shares_of_the_lowest_empty_state_percent": {"Ti 3d": 67, "Te 5p": 10, "Te 5s": 1, "the rest": 22}}, "ground_state": {"method": "r²SCAN+rVV10", "program": "our DFT code", "energy_above_hull_meV_per_atom": 0, "magnetic_order": "none"}, "notes_on_the_results": {"notes": ["The highest energy at which Cs 5p holds most of the states is −8.77 eV, and the next band begins 3.25 eV above that."]}, "run_times": {"this_property": ["Our DFT code, r²SCAN+rVV10 single point with density of states (9 atoms, 5×5×5 k-mesh, 900-point k-mesh for the density of states): 50 s on 16 vCPUs (Intel Xeon)."]}}